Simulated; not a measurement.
{"formula": "BiVSbO6", "space_group": "C2/c", "property": "infrared spectrum", "method": {"name": "r²SCAN+U (U = 1 eV on V), from the harmonic vibrations at Γ and the Born charges, with those charges from Berry phases, and with the electronic permittivity in HSE06", "program": "dft", "known_error": "In our tests of r²SCAN on 200 measured infrared and Raman lines of 41 crystals, half of the frequencies were within 1.6% and nine in ten within 7%, soft ones worst, but no intensity was compared with a measurement; none of those tests was on a magnet."}, "notes": ["In our tests HSE06's electronic permittivity was 5% below the measured one in MnO, and 7 to 25% below PBEsol+U's in four oxides.", "By symmetry, the optical modes are 11Ag + 13Bg, seen in Raman spectra alone; and 13Au + 14Bu, seen in infrared spectra alone.", "Only a few kinds of bond are examined in naming a mode's motion, so it may also stretch others.", "The lines are at their harmonic, transverse frequencies. Stability away from Γ wasn't calculated. Intensities are areas, averaged over directions and for a mole of the formula as it's written. A relative one has the largest as 100, and is null where symmetry forbids the line. Brackets give the direction of the field that is absorbed. Only the main shares of the kinetic energy are given.", "The values leave out spin–orbit coupling.", "The remaining notes are on the crystal's structure and ground state.", "r²SCAN+U can choose the wrong magnetic order, or give one to a crystal that really has none.", "A U can give moments to a compound with one d electron that really has none, as it does the metal SrVO₃, and VO₂, whose ions really pair.", "With a U, an order of the d orbitals can distort a crystal far more than it really does."], "caution": "Some of these results are doubtful; see the notes after them.", "structure": {"cell": {"a": 5.138, "b": 9.124, "c": 9.908, "beta": 91}, "sites": [["Bi", "4a", 0, 0, 0], ["V", "4e", 0, 0.3384, 0.25], ["Sb", "4e", 0, 0.664, 0.25], ["O", "8f", 0.1268, 0.496, 0.1409], ["O", "8f", 0.1817, 0.1845, 0.1403], ["O", "8f", 0.1931, 0.1852, 0.6437]], "relaxed_in": "r²SCAN+U (U = 1 eV on V)", "starting_structure": "a calculated one from the Alexandria database"}, "values": {"infrared_active_lines": 27, "strongest_line_cm-1": 391, "its_intensity_km_per_mol": 1619, "total_intensity_km_per_mol": 12093, "highest_polar_longitudinal_frequency_cm-1": 747, "lines": [{"frequency_cm-1": 27, "symmetry": "Bu (⊥ b)", "relative_intensity": 47, "raman_active": false, "kinetic_energy": "Bi 55%, Sb 24%, O 17%"}, {"frequency_cm-1": 61, "symmetry": "Au (∥ b)", "relative_intensity": 23, "raman_active": false, "kinetic_energy": "Bi 78%"}, {"frequency_cm-1": 81, "symmetry": "Au (∥ b)", "relative_intensity": 15, "raman_active": false, "kinetic_energy": "Bi 74%"}, {"frequency_cm-1": 81, "symmetry": "Bu (⊥ b)", "relative_intensity": 18, "raman_active": false, "kinetic_energy": "Bi 80%"}, {"frequency_cm-1": 100, "symmetry": "Bg", "relative_intensity": null, "raman_active": true, "kinetic_energy": "Sb 52%, O 30%, V 18%"}, {"frequency_cm-1": 101, "symmetry": "Bu (⊥ b)", "relative_intensity": 19, "raman_active": false, "kinetic_energy": "Bi 56%, Sb 19%, O 18%"}, {"frequency_cm-1": 101, "symmetry": "Ag", "relative_intensity": null, "raman_active": true, "kinetic_energy": "Sb 51%, O 30%, V 20%"}, {"frequency_cm-1": 127, "symmetry": "Bg", "relative_intensity": null, "raman_active": true, "kinetic_energy": "Sb 77%, O 22%"}, {"frequency_cm-1": 138, "symmetry": "Bu (⊥ b)", "relative_intensity": 2, "raman_active": false, "kinetic_energy": "O 49%, V 28%, Bi 17%"}, {"frequency_cm-1": 142, "symmetry": "Au (∥ b)", "relative_intensity": 0, "raman_active": false, "kinetic_energy": "Bi 97%"}, {"frequency_cm-1": 152, "symmetry": "Bg", "relative_intensity": null, "raman_active": true, "kinetic_energy": "V 64%, O 30%"}, {"frequency_cm-1": 190, "symmetry": "Au (∥ b)", "relative_intensity": 7, "raman_active": false, "kinetic_energy": "O 95%"}, {"frequency_cm-1": 195, "symmetry": "Bu (⊥ b)", "relative_intensity": 1, "raman_active": false, "kinetic_energy": "O 80%"}, {"frequency_cm-1": 212, "symmetry": "Bu (⊥ b)", "relative_intensity": 25, "raman_active": false, "kinetic_energy": "O 77%, V 17%"}, {"frequency_cm-1": 232, "symmetry": "Bg", "relative_intensity": null, "raman_active": true, "kinetic_energy": "O 89%"}, {"frequency_cm-1": 236, "symmetry": "Ag", "relative_intensity": null, "raman_active": true, "kinetic_energy": "O 97%"}, {"frequency_cm-1": 257, "symmetry": "Au (∥ b)", "relative_intensity": 55, "raman_active": false, "kinetic_energy": "O 80%"}, {"frequency_cm-1": 277, "symmetry": "Bu (⊥ b)", "relative_intensity": 49, "raman_active": false, "kinetic_energy": "O 81%"}, {"frequency_cm-1": 295, "symmetry": "Au (∥ b)", "relative_intensity": 7, "raman_active": false, "kinetic_energy": "O 76%, Sb 19%"}, {"frequency_cm-1": 302, "symmetry": "Bg", "relative_intensity": null, "raman_active": true, "kinetic_energy": "O 82%"}, {"frequency_cm-1": 304, "symmetry": "Ag", "relative_intensity": null, "raman_active": true, "kinetic_energy": "O 82%, Sb 18%"}, {"frequency_cm-1": 307, "symmetry": "Au (∥ b)", "relative_intensity": 64, "raman_active": false, "kinetic_energy": "O 76%, V 22%"}, {"frequency_cm-1": 314, "symmetry": "Bg", "relative_intensity": null, "raman_active": true, "kinetic_energy": "O 84%"}, {"frequency_cm-1": 332, "symmetry": "Ag", "relative_intensity": null, "raman_active": true, "kinetic_energy": "O 46%, V 40%"}, {"frequency_cm-1": 348, "symmetry": "Ag", "relative_intensity": null, "raman_active": true, "kinetic_energy": "O 79%, V 19%"}, {"frequency_cm-1": 349, "symmetry": "Bu (⊥ b)", "relative_intensity": 2, "raman_active": false, "kinetic_energy": "V 46%, Sb 28%, O 26%"}, {"frequency_cm-1": 359, "symmetry": "Bg", "relative_intensity": null, "raman_active": true, "kinetic_energy": "V 61%, Sb 21%, O 18%"}, {"frequency_cm-1": 371, "symmetry": "Au (∥ b)", "relative_intensity": 18, "raman_active": false, "kinetic_energy": "O 50%, V 25%, Sb 24%"}, {"frequency_cm-1": 391, "symmetry": "Bu (⊥ b)", "relative_intensity": 100, "raman_active": false, "kinetic_energy": "O 69%, V 23%", "motion": "stretches V–O"}, {"frequency_cm-1": 427, "symmetry": "Ag", "relative_intensity": null, "raman_active": true, "kinetic_energy": "O 92%", "motion": "stretches V–O"}, {"frequency_cm-1": 449, "symmetry": "Bu (⊥ b)", "relative_intensity": 91, "raman_active": false, "kinetic_energy": "O 84%", "motion": "stretches V–O"}, {"frequency_cm-1": 455, "symmetry": "Au (∥ b)", "relative_intensity": 31, "raman_active": false, "kinetic_energy": "O 87%", "motion": "stretches V–O"}, {"frequency_cm-1": 460, "symmetry": "Bg", "relative_intensity": null, "raman_active": true, "kinetic_energy": "O 95%", "motion": "stretches V–O"}, {"frequency_cm-1": 484, "symmetry": "Bu (⊥ b)", "relative_intensity": 21, "raman_active": false, "kinetic_energy": "O 95%", "motion": "stretches Sb–O"}, {"frequency_cm-1": 489, "symmetry": "Bg", "relative_intensity": null, "raman_active": true, "kinetic_energy": "O 98%", "motion": "stretches V–O"}, {"frequency_cm-1": 492, "symmetry": "Bu (⊥ b)", "relative_intensity": 89, "raman_active": false, "kinetic_energy": "O 71%, V 21%", "motion": "stretches V–O"}, {"frequency_cm-1": 499, "symmetry": "Ag", "relative_intensity": null, "raman_active": true, "kinetic_energy": "O 83%, V 16%", "motion": "stretches V–O"}, {"frequency_cm-1": 499, "symmetry": "Au (∥ b)", "relative_intensity": 14, "raman_active": false, "kinetic_energy": "O 93%", "motion": "stretches Sb–O"}, {"frequency_cm-1": 533, "symmetry": "Bg", "relative_intensity": null, "raman_active": true, "kinetic_energy": "O 92%", "motion": "stretches Sb–O"}, {"frequency_cm-1": 537, "symmetry": "Ag", "relative_intensity": null, "raman_active": true, "kinetic_energy": "O 96%", "motion": "stretches Sb–O"}, {"frequency_cm-1": 546, "symmetry": "Bg", "relative_intensity": null, "raman_active": true, "kinetic_energy": "O 93%", "motion": "stretches Sb–O and V–O"}, {"frequency_cm-1": 556, "symmetry": "Bu (⊥ b)", "relative_intensity": 14, "raman_active": false, "kinetic_energy": "O 93%", "motion": "stretches Sb–O"}, {"frequency_cm-1": 598, "symmetry": "Au (∥ b)", "relative_intensity": 14, "raman_active": false, "kinetic_energy": "O 94%", "motion": "stretches Sb–O"}, {"frequency_cm-1": 627, "symmetry": "Bu (⊥ b)", "relative_intensity": 20, "raman_active": false, "kinetic_energy": "O 91%", "motion": "stretches Sb–O"}, {"frequency_cm-1": 633, "symmetry": "Ag", "relative_intensity": null, "raman_active": true, "kinetic_energy": "O 97%", "motion": "stretches Sb–O and V–O"}, {"frequency_cm-1": 640, "symmetry": "Au (∥ b)", "relative_intensity": 0, "raman_active": false, "kinetic_energy": "O 100%", "motion": "stretches V–O"}, {"frequency_cm-1": 645, "symmetry": "Ag", "relative_intensity": null, "raman_active": true, "kinetic_energy": "O 98%", "motion": "stretches Sb–O and V–O"}, {"frequency_cm-1": 653, "symmetry": "Bg", "relative_intensity": null, "raman_active": true, "kinetic_energy": "O 90%", "motion": "stretches Sb–O"}, {"frequency_cm-1": 658, "symmetry": "Au (∥ b)", "relative_intensity": 0, "raman_active": false, "kinetic_energy": "O 99%", "motion": "stretches Sb–O"}, {"frequency_cm-1": 669, "symmetry": "Ag", "relative_intensity": null, "raman_active": true, "kinetic_energy": "O 100%", "motion": "stretches Sb–O"}, {"frequency_cm-1": 702, "symmetry": "Bg", "relative_intensity": null, "raman_active": true, "kinetic_energy": "O 77%", "motion": "stretches Sb–O and V–O"}]}, "ground_state": {"method": "r²SCAN+U", "program": "dft", "energy_above_hull_meV_per_atom": 49, "magnetic_order": "ferromagnetic", "kind_of_order_is_decided_in_this_method": false}, "notes_on_the_results": {"notes": ["The second strongest line, at 449 cm⁻¹, is 91% as strong as the strongest, so a small error could make them change places.", "The Born charges, as means over directions and each element's atoms, are 5.36 for Bi, 5.50 for V, 4.86 for Sb and −2.62 for O. A line's dipole needn't follow from the mean Born charges, since their principal values run from 4.30 to 6.54 for V, from 3.53 to 5.62 for Sb and from −4.49 to −1.08 for O.", "The polar mode at 27 cm⁻¹ is so soft that a small error in the forces would move it far.", "The remaining notes are on the crystal's structure and ground state.", "The crystal's relaxation began in space group P-31c with 18 atoms in the primitive cell, and didn't keep that symmetry.", "The magnetic order is undecided, since the lowest states are too close to rank with confidence."]}, "run_times": {"this_property": ["r²SCAN+U finite-difference Γ-point phonons with their ground state, 2 runs (18 atoms, spin-polarised): 8.3 min (96 k-points) and 33 min (432 k-points) on 16 vCPUs (AMD EPYC).", "r²SCAN+U single point with Berry-phase polarisation, 28 runs (18 atoms, 256 k-points, spin-polarised): 30 s to 1.7 min each on 16 vCPUs, summing to 29 min.", "HSE06 single point (18 atoms, 40 k-points, spin-polarised): 37 min on 16 vCPUs (AMD EPYC).", "HSE06 DFPT permittivity and Born charges with their ground state (18 atoms, 40 k-points, further k-points of its own for the field's response, spin-polarised): 6.7 min on 32 vCPUs (AMD EPYC).", "Together these used 32 vCPU-hours."]}}